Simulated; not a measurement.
{"material": "amorphous Co₆₃Ti₁₄Ta₁₂Fe₁₁", "nominal_atomic_percent": {"Co": 63.0, "Fe": 11.0, "Ta": 12.0, "Ti": 14.0}, "how_its_cells_were_made": "The learned potential PET-OMat-S 1.0 cooled 4 melts of about 100 atoms (starting temperature 1900 to 2100 K) at 15 to 49 K/ps, with its pressure corrected to DFT's, to 45% of their starting temperature, and then to 300 K in a few ps. VASP, in r²SCAN at one k-point, with collinear spin from a ferromagnetic start, then relaxed each glass's atoms and volume at 0 K. So fast a quench leaves more disorder than a real glass has, and the composition may really crystallise or unmix.", "cell": "Number 4 of 4. One cell's values scatter about the glass's.", "atoms_in_the_cell": {"Co": 64, "Fe": 11, "Ta": 12, "Ti": 14}, "structure": {"method": "A learned potential's quench, relaxed in r²SCAN by VASP.", "cubic_cell_side_angstrom": 10.801, "positions_angstrom": {"Co": [[5.11, 1.14, 6.78], [9.43, 6.82, 5.65], [1.76, 0.16, 2.98], [1.28, 10.56, 6.84], [9.97, 3.16, 4.34], [4.03, 2.59, 5.22], [8.87, 3.38, 2.18], [0.64, 4.97, 4.68], [4.36, 7.76, 6.77], [5.37, 5.58, 2.94], [10.24, 7.22, 7.87], [8.53, 1.29, 3.66], [10.21, 9.94, 2.54], [6.89, 10.54, 3.33], [6.71, 1.49, 10.6], [7.86, 4.05, 8.11], [2.66, 6.66, 0.31], [2.74, 8.99, 5.03], [3.18, 0.17, 0.85], [4.84, 9.74, 9.74], [7.99, 9.06, 1.55], [6.93, 5.52, 10.02], [2.77, 1.53, 7.58], [9.93, 7.66, 1.81], [2.57, 6.51, 5.24], [5.91, 3.34, 9.21], [3.36, 7.85, 9.18], [3.79, 9.6, 3.0], [9.78, 5.23, 0.84], [5.91, 8.14, 2.58], [3.45, 4.66, 1.47], [9.8, 0.54, 7.23], [9.91, 9.55, 0.09], [0.54, 7.77, 10.16], [6.37, 8.07, 0.27], [7.53, 5.08, 5.96], [3.36, 5.76, 7.58], [10.64, 2.71, 0.2], [1.56, 2.45, 4.12], [9.76, 2.73, 8.37], [0.69, 0.49, 0.59], [5.02, 6.32, 0.71], [7.36, 10.0, 10.08], [7.18, 6.54, 4.19], [1.47, 4.42, 0.08], [6.05, 4.06, 1.04], [4.55, 2.32, 0.76], [5.82, 5.34, 7.75], [6.22, 1.65, 4.64], [0.42, 3.92, 2.42], [1.68, 6.07, 9.13], [10.13, 9.04, 6.2], [4.13, 3.42, 7.62], [9.26, 0.75, 9.65], [4.76, 3.32, 3.1], [1.69, 3.74, 8.44], [0.02, 9.63, 8.74], [10.63, 1.65, 2.53], [2.44, 2.22, 10.1], [2.49, 4.06, 6.05], [8.08, 6.42, 7.94], [7.79, 10.52, 5.82], [6.03, 9.9, 7.67], [3.99, 8.53, 0.75]], "Fe": [[4.28, 1.07, 3.16], [6.58, 2.0, 2.18], [3.7, 10.01, 7.36], [4.99, 7.64, 4.59], [0.69, 1.24, 8.93], [9.47, 5.65, 3.52], [0.96, 5.65, 6.89], [9.7, 4.59, 6.49], [6.21, 3.19, 6.53], [2.71, 0.57, 5.15], [2.75, 4.49, 3.71]], "Ta": [[1.49, 8.91, 1.48], [5.89, 7.6, 8.81], [8.73, 7.47, 10.24], [3.36, 7.07, 2.85], [0.62, 2.42, 6.44], [10.18, 5.05, 9.22], [4.86, 5.26, 5.41], [8.44, 9.32, 8.02], [1.76, 8.09, 7.29], [7.55, 6.17, 1.72], [5.63, 10.5, 1.21], [8.23, 3.34, 10.56]], "Ti": [[10.56, 0.17, 4.75], [5.26, 10.02, 5.14], [8.66, 0.66, 1.24], [7.19, 3.9, 3.84], [4.03, 4.74, 9.84], [7.33, 1.29, 8.25], [4.55, 1.2, 9.31], [2.28, 10.09, 9.54], [0.95, 6.11, 1.94], [2.26, 2.4, 1.72], [0.58, 7.84, 4.26], [8.49, 8.66, 3.9], [8.51, 2.24, 5.96], [6.9, 7.74, 6.17]]}}, "density": {"method": "The volume that VASP's r²SCAN gave after the learned potential's quench.", "known_error": "Against 31 measured amorphous metals it was 3% high on average, and its root-mean-square error in a change was 9%.", "g_per_cm3": 9.52}}